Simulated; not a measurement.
{"formula": "Sr2SiS8O28", "space_group": "P2_1/c", "property": "Bader charges", "method": {"name": "r²SCAN, with Bader's analysis of the density", "program": "our DFT code", "known_error": "In our tests on over 100 crystals, our DFT code's and VASP's mean charges of an element differed by 0.01 e in the median, and by about 0.3 e at most, in perchlorates, where our DFT code's match a calculation with all the electrons."}, "notes": ["Sites are numbered by element in the order of the structure's list, and are given only where an element's atoms differ by 0.05 e or more.", "A Bader charge is not an oxidation state: in a salt it's usually smaller, and in an alloy it also counts how the atoms share the space.", "Our own script averages the atoms' charges, and gives any maximum of the density on a bond between two like atoms of a non-metal or metalloid to those atoms.", "The remaining notes are on the crystal's structure and ground state.", "The gap in r²SCAN is typically 20 to 30% too narrow, by our tests."], "values": {"mean_charges_e": {"Sr": 1.77, "Si": 3.37, "S": 4.01, "O": -1.39}, "charges_of_unlike_sites_e": {"S1": 3.99, "S2": 3.95, "S3": 4.07, "S4": 4.01, "O1": -1.4, "O2": -1.37, "O3": -1.27, "O4": -1.49, "O5": -1.48, "O6": -1.27, "O7": -1.48, "O8": -1.41, "O9": -1.4, "O10": -1.4, "O11": -1.37, "O12": -1.37, "O13": -1.38, "O14": -1.39}, "mean_basin_volumes_Å3": {"Sr": 16.7, "Si": 2.5, "S": 3.7, "O": 16.0}}, "structure": {"cell": {"a": 7.032, "b": 13.016, "c": 13.342, "beta": 114.25}, "sites": [["Sr", "4e", 0.3558, 0.1355, 0.6592], ["Si", "2a", 0, 0, 0], ["S", "4e", 0.1266, 0.716, 0.5874], ["S", "4e", 0.1838, 0.5294, 0.8935], ["S", "4e", 0.2612, 0.0829, 0.2257], ["S", "4e", 0.2735, 0.1469, 0.9403], ["O", "4e", 0.0374, 0.0461, 0.6586], ["O", "4e", 0.041, 0.7008, 0.013], ["O", "4e", 0.0409, 0.1866, 0.8607], ["O", "4e", 0.0808, 0.0221, 0.1424], ["O", "4e", 0.1348, 0.6192, 0.527], ["O", "4e", 0.2103, 0.0813, 0.3291], ["O", "4e", 0.2296, 0.058, 0.0008], ["O", "4e", 0.2452, 0.1892, 0.196], ["O", "4e", 0.2647, 0.0073, 0.5046], ["O", "4e", 0.308, 0.6049, 0.869], ["O", "4e", 0.3158, 0.7309, 0.682], ["O", "4e", 0.3577, 0.1133, 0.8657], ["O", "4e", 0.3791, 0.2271, 0.0156], ["O", "4e", 0.4553, 0.0323, 0.2482]], "relaxed_in": "r²SCAN", "starting_structure": "a calculated one from the Materials Project"}, "ground_state": {"method": "r²SCAN", "program": "our DFT code", "energy_above_hull_meV_per_atom": 0, "magnetic_order": "none"}, "notes_on_the_results": {"notes": ["The basins leave out 8% of the cell, where the density is under 0.001 electrons per bohr³."]}, "run_times": {"this_property": ["Our DFT code, r²SCAN single point with Bader charges (78 atoms, 45 k-points): 80 s on 16 vCPUs (AMD EPYC)."]}}